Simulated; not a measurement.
{"material": "amorphous B₀.₇Si₀.₃O₁.₆₅ on 4H-SiC", "family": "amorphous insulators on GaN and silicon carbide", "design": {"channel": "4H-SiC", "host": "B", "guest": "Si", "share": 0.3, "nitrogen": 0}, "what": "one cell of amorphous B₀.₇Si₀.₃O₁.₆₅", "formula": "B32O76Si14", "method": "Quenched from the melt with the learned potential PET-MAD, which also gave the vibrations, and relaxed with its cell in r²SCAN (our DFT code). The gap with vibrations is from one snapshot, so its difference from the gap at rest is noisy. A gap is at Γ. It passes over one filled level for every 20 anions, and up to as many empty ones that are spread over fewer than ten atoms. The optical permittivity is from r²SCAN in VASP.", "check_against_measurements": {"summary": "Barriers for holes were compared with 18 photoemission values from three groups, mostly of simple oxides on GaN. A change of insulator within one group's values was 0.63 eV off, against 1.03 eV for predicting no change, but among the metal oxides alone it was hardly better than predicting no change. Barriers for electrons failed the same check (1.6 eV off, no better than no change), and oxynitrides, the interface's own dipole and the other properties are unchecked.", "properties": {"barrier for holes": {"bar": "missed, with an error in a change of 0.63 eV, where 0.5 was allowed and predicting no change gives 1.03", "least_change_taken_as_resolved": "0.65 eV"}}, "failed": {"barrier for electrons": "an error in a change of 1.63 eV, against a bar of 0.50 and 1.60 for predicting no change"}}, "known_limit": "Against 12 measured cases on GaN and SiC, ten of this method's conduction edges were within about 0.8 eV, as often high as low. MgO's was about 3 eV too low, and that of an oxide of Al and Ti 1.5 eV too high. So a change in the barrier for electrons between insulators was no better than predicting none.", "caveats": ["By our own rule, a cell is partly crystallised if its cations' strongest Bragg peak is over half a perfect crystal's. Glassy ones have 0.15 to 0.4 of it, and some lie between.", "The hybrid's gaps of these glasses can miss those of real films by about 2 eV either way. Silica's is 9.9 eV against a measured 8.9 (Afanas'ev and Stesmans, 2000), and MgO's barriers on GaN are 2.3 eV for holes and 0.1 for electrons, against a measured 1.2 and 2.8 (Supardan and colleagues, 2019)."], "quench_ps": 14.4, "partly_crystallised": false, "density_g_cm3": 1.853, "optical_permittivity_zz": 2.035, "gap_ev": {"r2scan": 6.555, "hse06": 7.649, "dielectric_dependent_pbe0": 10.887, "dielectric_dependent_pbe0_with_vibrations": 10.368}, "cations": {"B": {"anions_around": 3.031, "median_bond_angstrom": 1.365}, "Si": {"anions_around": 4.0, "median_bond_angstrom": 1.618}}, "largest_force_left_ev_angstrom": 0.041, "structure_from_learned_potential": {"lattice_angstrom": [[11.864, 0.0, 0.0], [0.0, 11.864, 0.0], [0.0, 0.0, 11.864]], "sites_fractional": [["O", 0.3403, 0.2379, 0.0544], ["O", 0.4612, 0.191, 0.6225], ["O", 0.769, 0.4142, 0.1486], ["O", 0.5667, 0.8505, 0.8069], ["B", 0.5042, 0.7811, 0.7399], ["O", 0.4319, 0.8178, 0.4257], ["O", 0.7164, 0.6, 0.0946], ["B", 0.1871, 0.5599, 0.8532], ["B", 0.7773, 0.2643, 0.8702], ["Si", 0.6897, 0.0461, 0.5026], ["O", 0.907, 0.6692, 0.6787], ["O", 0.1213, 0.1082, 0.4976], ["O", 0.7856, 0.5738, 0.3885], ["B", 0.9259, 0.7489, 0.5952], ["O", 0.4257, 0.3969, 0.7176], ["B", 0.034, 0.3302, 0.7282], ["O", 0.7329, 0.6031, 0.6021], ["Si", 0.4246, 0.7806, 0.1351], ["O", 0.4251, 0.1979, 0.4301], ["B", 0.2172, 0.4494, 0.5184], ["O", 0.768, 0.0439, 0.3924], ["O", 0.8809, 0.0553, 0.2046], ["O", 0.1122, 0.4954, 0.9137], ["B", 0.401, 0.3257, 0.8053], ["O", 0.423, 0.7125, 0.7832], ["O", 0.1123, 0.853, 0.2149], ["B", 0.0617, 0.8219, 0.1148], ["O", 0.8392, 0.3609, 0.8736], ["O", 0.5285, 0.3011, 0.049], ["O", 0.3795, 0.0081, 0.4396], ["B", 0.5792, 0.5323, 0.9185], ["B", 0.1117, 0.8067, 0.6728], ["O", 0.2255, 0.5661, 0.5447], ["O", 0.6925, 0.2445, 0.9472], ["B", 0.4519, 0.2183, 0.073], ["B", 0.2669, 0.5097, 0.2975], ["O", 0.0661, 0.0914, 0.093], ["O", 0.8734, 0.6824, 0.9702], ["B", 0.2219, 0.8405, 0.2461], ["O", 0.1196, 0.419, 0.4624], ["Si", 0.7356, 0.6794, 0.9828], ["O", 0.3373, 0.5588, 0.2219], ["O", 0.2044, 0.0929, 0.71], ["O", 0.7652, 0.0472, 0.6165], ["Si", 0.7516, 0.6676, 0.4818], ["O", 0.6059, 0.9398, 0.503], ["Si", 0.9904, 0.137, 0.1955], ["O", 0.0089, 0.0579, 0.6962], ["B", 0.4429, 0.5935, 0.2581], ["O", 0.3247, 0.3542, 0.8852], ["B", 0.502, 0.1798, 0.5154], ["B", 0.0724, 0.0098, 0.0129], ["O", 0.9096, 0.5539, 0.119], ["O", 0.9427, 0.2652, 0.1767], ["O", 0.4777, 0.1194, 0.1248], ["O", 0.0169, 0.8167, 0.6065], ["B", 0.1437, 0.1275, 0.3863], ["B", 0.1185, 0.3799, 0.9157], ["O", 0.9817, 0.5438, 0.3862], ["O", 0.5952, 0.1018, 0.7431], ["O", 0.6476, 0.6238, 0.8939], ["O", 0.7469, 0.9716, 0.8316], ["O", 0.6369, 0.7298, 0.4451], ["O", 0.4918, 0.5423, 0.351], ["B", 0.3492, 0.115, 0.4062], ["Si", 0.1121, 0.0116, 0.7773], ["O", 0.6269, 0.4294, 0.9311], ["O", 0.6628, 0.0206, 0.196], ["O", 0.1912, 0.7284, 0.6495], ["Si", 0.7297, 0.0761, 0.7451], ["O", 0.2561, 0.8824, 0.3477], ["O", 0.2606, 0.6287, 0.909], ["B", 0.3554, 0.9013, 0.4029], ["B", 0.8151, 0.5987, 0.682], ["B", 0.5084, 0.1728, 0.7262], ["O", 0.1049, 0.0428, 0.908], ["O", 0.2523, 0.1393, 0.3498], ["O", 0.4611, 0.2273, 0.8164], ["O", 0.7012, 0.811, 0.985], ["O", 0.2944, 0.7904, 0.1726], ["O", 0.0484, 0.8979, 0.0298], ["O", 0.154, 0.5203, 0.292], ["B", 0.2012, 0.6148, 0.6449], ["B", 0.7981, 0.5218, 0.1212], ["O", 0.8604, 0.3922, 0.3447], ["B", 0.8672, 0.4312, 0.7859], ["Si", 0.7612, 0.0852, 0.2627], ["O", 0.4588, 0.4505, 0.529], ["O", 0.491, 0.6821, 0.2053], ["O", 0.8033, 0.5234, 0.7677], ["Si", 0.1005, 0.1381, 0.6268], ["O", 0.4239, 0.7527, 0.002], ["O", 0.4658, 0.547, 0.9267], ["O", 0.3159, 0.4575, 0.3909], ["O", 0.1853, 0.5487, 0.7384], ["O", 0.0636, 0.2677, 0.6375], ["O", 0.1725, 0.3284, 0.0049], ["O", 0.6121, 0.1588, 0.4943], ["O", 0.2785, 0.3751, 0.5836], ["B", 0.939, 0.6514, 0.0615], ["B", 0.3867, 0.4051, 0.6104], ["B", 0.2823, 0.3049, 0.9828], ["Si", 0.8302, 0.3232, 0.231], ["O", 0.134, 0.879, 0.7592], ["O", 0.5846, 0.9924, 0.9827], ["O", 0.0575, 0.136, 0.3128], ["O", 0.8541, 0.7577, 0.5049], ["O", 0.0249, 0.7135, 0.1032], ["O", 0.0821, 0.3112, 0.8312], ["O", 0.4859, 0.8992, 0.1594], ["B", 0.0837, 0.4914, 0.3806], ["B", 0.4264, 0.4816, 0.4239], ["O", 0.7429, 0.2214, 0.2571], ["O", 0.5173, 0.7789, 0.6263], ["B", 0.8756, 0.5027, 0.3738], ["Si", 0.5482, 0.8178, 0.5004], ["B", 0.615, 0.3252, 0.9783], ["Si", 0.3926, 0.6615, 0.9057], ["Si", 0.6485, 0.9048, 0.9006], ["Si", 0.5549, 0.0083, 0.1147], ["O", 0.9533, 0.4104, 0.7132], ["O", 0.7986, 0.1865, 0.7878]]}, "structure_after_r2scan": {"lattice_angstrom": [[12.515, -0.375, -0.466], [-0.375, 11.937, 0.036], [-0.466, 0.036, 11.757]], "sites_fractional": [["O", 0.3667, 0.2171, 0.0477], ["O", 0.4588, 0.1777, 0.6224], ["O", 0.7738, 0.4192, 0.1415], ["O", 0.562, 0.8427, 0.7929], ["B", 0.5086, 0.7603, 0.7277], ["O", 0.4528, 0.7981, 0.412], ["O", 0.7221, 0.6002, 0.0828], ["B", 0.2071, 0.539, 0.8722], ["B", 0.7824, 0.2658, 0.8857], ["Si", 0.6735, 0.0485, 0.5034], ["O", 0.9201, 0.6635, 0.6855], ["O", 0.1285, 0.1386, 0.4989], ["O", 0.7797, 0.568, 0.3941], ["B", 0.9359, 0.7424, 0.6003], ["O", 0.4246, 0.3831, 0.7155], ["B", 0.0271, 0.3291, 0.7377], ["O", 0.7455, 0.5976, 0.6089], ["Si", 0.4335, 0.7821, 0.1129], ["O", 0.3998, 0.1736, 0.4325], ["B", 0.2086, 0.4817, 0.5311], ["O", 0.7458, 0.0551, 0.3968], ["O", 0.8842, 0.0686, 0.2409], ["O", 0.1544, 0.4678, 0.9433], ["B", 0.4038, 0.3104, 0.8025], ["O", 0.432, 0.6883, 0.7697], ["O", 0.1436, 0.8585, 0.1761], ["B", 0.0623, 0.8311, 0.095], ["O", 0.846, 0.3625, 0.8921], ["O", 0.5416, 0.301, 0.038], ["O", 0.3926, 0.9805, 0.4165], ["B", 0.5906, 0.5237, 0.9048], ["B", 0.1095, 0.8109, 0.6962], ["O", 0.2146, 0.5943, 0.5734], ["O", 0.7001, 0.2468, 0.9564], ["B", 0.4752, 0.2103, 0.063], ["B", 0.2366, 0.5566, 0.319], ["O", 0.0221, 0.1072, 0.0848], ["O", 0.8652, 0.6944, 0.9609], ["B", 0.2468, 0.8339, 0.2006], ["O", 0.1078, 0.4503, 0.4772], ["Si", 0.7356, 0.6809, 0.9708], ["O", 0.3012, 0.5989, 0.2402], ["O", 0.1868, 0.1161, 0.7266], ["O", 0.7499, 0.071, 0.6192], ["Si", 0.7574, 0.662, 0.487], ["O", 0.6126, 0.9268, 0.5135], ["Si", 0.9816, 0.1524, 0.2018], ["O", 0.0058, 0.0615, 0.6738], ["B", 0.4115, 0.6112, 0.2641], ["O", 0.3314, 0.3312, 0.8783], ["B", 0.4848, 0.1623, 0.5134], ["B", 0.0361, 0.025, 0.0088], ["O", 0.9066, 0.5648, 0.1095], ["O", 0.9346, 0.2765, 0.1827], ["O", 0.5096, 0.1147, 0.1129], ["O", 0.027, 0.8096, 0.6112], ["B", 0.1465, 0.1277, 0.3866], ["B", 0.1397, 0.3541, 0.9271], ["O", 0.9672, 0.5599, 0.3995], ["O", 0.5985, 0.1127, 0.7503], ["O", 0.6538, 0.6177, 0.8748], ["O", 0.7368, 0.971, 0.8242], ["O", 0.6497, 0.7236, 0.4482], ["O", 0.4594, 0.5528, 0.3541], ["B", 0.3401, 0.0782, 0.4004], ["Si", 0.0948, 0.0265, 0.7771], ["O", 0.6361, 0.4235, 0.9156], ["O", 0.6832, 0.0157, 0.1809], ["O", 0.1795, 0.7296, 0.7095], ["Si", 0.723, 0.0847, 0.75], ["O", 0.2889, 0.8383, 0.3113], ["O", 0.2923, 0.6064, 0.9155], ["B", 0.3775, 0.8726, 0.3786], ["B", 0.8292, 0.5938, 0.69], ["B", 0.5099, 0.1697, 0.7284], ["O", 0.0666, 0.0561, 0.9037], ["O", 0.2372, 0.0808, 0.3564], ["O", 0.4646, 0.2184, 0.8166], ["O", 0.6991, 0.8076, 0.9747], ["O", 0.3084, 0.8086, 0.1145], ["O", 0.0162, 0.9129, 0.0311], ["O", 0.13, 0.5655, 0.3132], ["B", 0.1898, 0.6212, 0.6786], ["B", 0.8009, 0.5269, 0.1116], ["O", 0.8582, 0.3988, 0.3459], ["B", 0.8737, 0.4271, 0.8004], ["Si", 0.7627, 0.0912, 0.2672], ["O", 0.4389, 0.4629, 0.5348], ["O", 0.4693, 0.6812, 0.1993], ["O", 0.8205, 0.5209, 0.7789], ["Si", 0.0955, 0.1553, 0.6258], ["O", 0.4543, 0.7441, 0.986], ["O", 0.4856, 0.5349, 0.9219], ["O", 0.2867, 0.5046, 0.4148], ["O", 0.1747, 0.5387, 0.7591], ["O", 0.055, 0.2791, 0.6416], ["O", 0.1983, 0.2868, 0.0015], ["O", 0.5844, 0.1414, 0.4851], ["O", 0.2659, 0.4025, 0.5946], ["B", 0.9341, 0.6617, 0.0502], ["B", 0.3738, 0.4155, 0.6161], ["B", 0.3013, 0.2773, 0.977], ["Si", 0.8291, 0.3298, 0.229], ["O", 0.1263, 0.8984, 0.7706], ["O", 0.5884, 0.9832, 0.9694], ["O", 0.0749, 0.161, 0.303], ["O", 0.8609, 0.752, 0.5102], ["O", 0.0263, 0.7208, 0.0855], ["O", 0.0767, 0.3041, 0.8414], ["O", 0.505, 0.8945, 0.1499], ["B", 0.0674, 0.522, 0.3976], ["B", 0.3993, 0.5056, 0.4352], ["O", 0.7448, 0.2244, 0.2494], ["O", 0.5266, 0.7489, 0.6162], ["B", 0.868, 0.5082, 0.3805], ["Si", 0.5619, 0.8008, 0.4976], ["B", 0.6256, 0.3239, 0.9734], ["Si", 0.415, 0.6441, 0.8979], ["Si", 0.6453, 0.8992, 0.8898], ["Si", 0.5724, 0.0029, 0.1024], ["O", 0.946, 0.4001, 0.7262], ["O", 0.7996, 0.1871, 0.8063]]}, "run_times": ["r²SCAN and HSE06 on the channel's crystal in our DFT code (8 atoms): 8 s on 16 vCPUs (Intel Xeon).", "melt, quench and vibrations of the glass with PET-MAD, 6 runs (122 atoms): 3,796 to 4,009 s each on 4 vCPUs (AMD EPYC).", "r²SCAN relaxation of the glass in our DFT code, 6 runs (122 atoms): 417 to 1,192 s each on 16 vCPUs (AMD EPYC, Intel Xeon).", "levels of the glass in our DFT code, once with HSE06 and twice with dielectric-dependent PBE0, 6 runs (122 atoms): 204 to 392 s each on 16 vCPUs (AMD EPYC).", "melt and quench of the insulator on the channel with PET-MAD, 10 runs (294 atoms): 834 to 2,207 s each on 16 vCPUs (AMD EPYC, Intel Xeon).", "r²SCAN relaxation of the stack in our DFT code, 10 runs (390 atoms): 211 to 672 s each on 16 vCPUs (AMD EPYC, Intel Xeon)."]}